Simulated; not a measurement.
{"formula": "ScSeS", "space_group": "P2_1", "property": "relaxed structure and formation energy", "method": {"name": "r²SCAN", "program": "dft", "known_error": "On compounds other than oxides and halides in our tests, it missed measured formation enthalpies by 0.06 eV per atom and volumes by 1.6% on average. Its competing phases and elements may have used any of our builds. Put on one zero, their energies agreed within 0.13 meV per atom in nine of ten, but about one magnetic run in fifty ended in another state."}, "notes": ["A learned potential took the relaxation's first steps, and DFT finished it. No distortion of lower symmetry was looked for, except any that an order of spins or orbitals brings, so the crystal may be unstable against one.", "The hull is built from a list of measured and predicted phases of these elements, in the same method. Most of those were relaxed by a learned potential and then loosely by DFT, which in a few left the potential's cell as it was.", "In our tests the cohesive energies of 22 transition metals missed by 0.4 eV per atom on average, and a compound carries its elements' errors in proportion.", "The formation energy is relative to hcp Sc (ferromagnetic in r²SCAN, unlike the real metal; the moments lower that metal by about 40 meV per Sc atom), trigonal Se and orthorhombic S₈.", "Our list of phases has no other structure of this formula, so none was compared."], "caution": "Some of these results are doubtful; see the notes after them.", "values": {"formation_energy_eV_per_atom": -1.649, "energy_above_hull_meV_per_atom": 119, "cohesive_energy_eV_per_atom": 4.82, "band_gap_eV": 0.0, "states_at_fermi_level_per_eV_per_atom": 0.06, "unenhanced_sommerfeld_coefficient_mJ_per_K2_per_mol_of_atoms": 0.15, "density_g_per_cm3": 4.13, "volume_Å3_per_atom": 20.88, "magnetic_order": "none", "dimensions_of_bonding": 3, "is_polar": true, "nearest_neighbours_Å": {"Sc–S": 2.51, "Se–Se": 2.59}, "neighbours": {"Sc": "4 S (1 at 2.51, 1 at 2.57 and 2 at 2.63 Å) and 3 Se (1 at 2.85, 1 at 2.92 and 1 at 2.95 Å) [1 more Se at 3.64 Å]", "Se": "2 Se at 2.59 Å (153° apart) and 3 Sc (1 at 2.85, 1 at 2.92 and 1 at 2.95 Å)", "S": "4 Sc (1 at 2.51, 1 at 2.57 and 2 at 2.63 Å)"}, "shortest_distances_of_other_pairs_Å": {"Sc–Sc": 3.87}, "lowest_mixture_of_other_formulas": [{"formula": "Sc2S3", "space_group": "Fddd", "share_of_atoms": 0.556, "formation_energy_eV_per_atom": -2.197, "structure_is_from": "the Materials Project"}, {"formula": "Sc2Se3", "space_group": "Fddd", "share_of_atoms": 0.278, "formation_energy_eV_per_atom": -1.97, "structure_is_from": "the Materials Project"}, {"formula": "Se", "share_of_atoms": 0.167}], "energy_above_that_mixture_meV_per_atom": 119}, "structure": {"cell": {"a": 3.865, "b": 5.033, "c": 6.613, "beta": 103.1}, "sites": [["Sc", "2a", 0.2044, 0, 0.3141], ["Se", "2a", 0.423, 0.2972, 0.9784], ["S", "2a", 0.2063, 0.4998, 0.4304]], "relaxed_in": "r²SCAN", "before_relaxation": {"source": "a calculated one from the Alexandria database", "space_group": "P2_1", "cell": {"a": 3.875, "b": 5.038, "c": 6.64, "beta": 103.03}, "sites": [["Sc", "2a", 0.206, 0, 0.3149], ["Se", "2a", 0.4222, 0.2942, 0.9788], ["S", "2a", 0.2055, 0.4992, 0.4298]]}}, "notes_on_the_results": {"notes": ["The states at the Fermi level are averaged over about 0.1 eV. Its bands overlap so little that this average may be what gives it most of them, so they and the Sommerfeld coefficient are only rough.", "Through its 3 Se and 4 S, Sc shares edges with 6 Sc, and corners with 6 Sc.", "Weak moments appear on a coarse mesh of k-points, but not on the finest.", "It has no gap, as the valence and conduction bands overlap, by at least 0.12 eV.", "Its bands, in r²SCAN, touch or overlap only slightly, and that functional can close a real gap."]}, "run_times": {"relaxation_and_ground_state": ["The learned potential PET-MAD, first guess at the structure, which DFT may not use (6 atoms): 12 s on 4 vCPUs (AMD EPYC).", "r²SCAN single point, 4 runs (6 atoms): from 16 s (270 k-points, light settings) to 31 s (270 k-points, spin-polarised, light settings) on 4 vCPUs (AMD EPYC), summing to 93 s.", "r²SCAN single point, 2 runs (6 atoms, 728 k-points, spin-polarised): 20 to 25 s each on 16 vCPUs (AMD EPYC).", "r²SCAN relaxation, 2 runs (6 atoms): 20 s (728 k-points, 5 steps) and 21 s (320 k-points, spin-polarised, 6 steps) on 16 vCPUs (AMD EPYC).", "r²SCAN single point with band energies, 2 runs (6 atoms, 360 k-points): 18 s (bands at 488 k-points) and 28 s (bands at 1,674 k-points) on 16 vCPUs (AMD EPYC).", "r²SCAN single point with band energies, 2 runs (6 atoms, 360 k-points): 21 s (bands at 30 k-points) and 23 s (bands at 40 k-points) on 4 vCPUs (AMD EPYC).", "Together these used 45 vCPU-minutes."]}}